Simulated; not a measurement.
{"formula": "Sc5Sn3", "space_group": "I4/mcm", "property": "a calculation that gave no result", "of": {"calculation": "magnetocrystalline anisotropy", "settings": {"functional": "r2SCAN", "self-consistent": false}}, "method": {"name": "magnetocrystalline anisotropy, for the crystal as relaxed in r²SCAN", "program": "dft"}, "notes": ["The remaining notes are on the crystal's structure and ground state.", "r²SCAN can give a metal moments that are too large, or that the real one lacks, and can choose the wrong order."], "structure": {"cell": {"a": 11.295, "c": 5.842}, "sites": [["Sc", "4b", 0, 0.5, 0.25], ["Sc", "16k", 0.0799, 0.221, 0], ["Sn", "4a", 0, 0, 0.25], ["Sn", "8h", 0.1614, 0.6614, 0]], "relaxed_in": "r²SCAN", "starting_structure": "a guess, made by putting other elements into a known structure and scaling its cell"}, "ground_state": {"method": "r²SCAN", "program": "dft", "energy_above_hull_meV_per_atom": 31, "magnetic_order": "ferromagnetic"}, "notes_on_the_results": {"notes": ["The anisotropy is not settled, since the spins' response to spin–orbit coupling could not be solved.", "The remaining notes are on the crystal's structure and ground state.", "The crystal lies 31 meV per atom above another structure of this formula, a measured one (COD 8104090) in space group P6_3/mcm."]}, "run_times": {"this_calculation": ["r²SCAN single point with force-theorem magnetic anisotropy, stopped by an error (16 atoms, 192 k-points, spin-polarised): 2.1 min on 16 vCPUs (Intel Xeon)."]}}